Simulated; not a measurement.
{"formula": "AgZn5Al2", "space_group": "Pbam", "property": "Bader charges", "method": {"name": "r²SCAN, with Bader's analysis of the density", "program": "our DFT code", "known_error": "In our tests on over 100 crystals, our DFT code's and VASP's mean charges of an element differed by 0.01 e in the median, and by about 0.3 e at most, in perchlorates, where our DFT code's match a calculation with all the electrons."}, "notes": ["A Bader charge is not an oxidation state: in a salt it's usually smaller, and in an alloy it also counts how the atoms share the space.", "Our own script averages the atoms' charges, and gives any maximum of the density on a bond between two like atoms of a non-metal or metalloid to those atoms.", "Electrons between the atoms, as in an electride, count as an atom's unless the density has a maximum there."], "structure": {"cell": {"a": 5.428, "b": 11.561, "c": 3.872}, "sites": [["Ag", "2a", 0, 0, 0], ["Zn", "2c", 0, 0.5, 0], ["Zn", "4g", 0.0002, 0.2496, 0], ["Zn", "4h", 0.2448, 0.3713, 0.5], ["Al", "4h", 0.2469, 0.6269, 0.5]], "relaxed_in": "r²SCAN", "starting_structure": "a calculated one from the Alexandria database"}, "values": {"mean_charges_e": {"Ag": -0.68, "Zn": -0.19, "Al": 0.81}, "mean_basin_volumes_Å3": {"Ag": 19.6, "Zn": 15.4, "Al": 12.4}}, "ground_state": {"method": "r²SCAN", "program": "our DFT code", "energy_above_hull_meV_per_atom": 62, "magnetic_order": "none"}, "run_times": {"this_property": ["Our DFT code, r²SCAN single point with Bader charges (16 atoms, 378 k-points): 19 s on 16 vCPUs (AMD EPYC)."]}}